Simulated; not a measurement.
{"formula": "Mg3CuGa12", "space_group": "P4/mmm", "property": "Bader charges", "method": {"name": "r²SCAN, with Bader's analysis of the density", "program": "our DFT code", "known_error": "In our tests on over 100 crystals, our DFT code's and VASP's mean charges of an element differed by 0.01 e in the median, and by about 0.3 e at most, in perchlorates, where our DFT code's match a calculation with all the electrons."}, "notes": ["Sites are numbered by element in the order of the structure's list, and are given only where an element's atoms differ by 0.05 e or more.", "A Bader charge is not an oxidation state: in a salt it's usually smaller, and in an alloy it also counts how the atoms share the space.", "Our own script averages the atoms' charges, and gives any maximum of the density on a bond between two like atoms of a non-metal or metalloid to those atoms.", "Electrons between the atoms, as in an electride, count as an atom's unless the density has a maximum there."], "structure": {"cell": {"a": 4.093, "c": 16.462}, "sites": [["Mg", "1a", 0, 0, 0], ["Mg", "2g", 0, 0, 0.2571], ["Cu", "1b", 0, 0, 0.5], ["Ga", "1c", 0.5, 0.5, 0], ["Ga", "1d", 0.5, 0.5, 0.5], ["Ga", "2h", 0.5, 0.5, 0.2539], ["Ga", "4i", 0, 0.5, 0.1282], ["Ga", "4i", 0, 0.5, 0.3865]], "relaxed_in": "r²SCAN", "starting_structure": "a calculated one from the Alexandria database"}, "values": {"mean_charges_e": {"Mg": 1.58, "Cu": -0.05, "Ga": -0.39}, "charges_of_unlike_sites_e": {"Ga1": -0.55, "Ga2": -0.05, "Ga3": -0.55, "Ga4": -0.51, "Ga5": -0.24}, "mean_basin_volumes_Å3": {"Mg": 6.2, "Cu": 14.2, "Ga": 20.2}}, "ground_state": {"method": "r²SCAN", "program": "our DFT code", "energy_above_hull_meV_per_atom": 110, "magnetic_order": "none"}, "run_times": {"this_property": ["Our DFT code, r²SCAN single point with Bader charges (16 atoms, 768 k-points): 16 s on 16 vCPUs (AMD EPYC)."]}}